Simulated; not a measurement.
{"material": "amorphous SiO₂/largely crystalline HfO₂ with an oxide layer of 50% Tm and 50% Y", "family": "dipole layers between amorphous silica and largely crystalline hafnia", "design": {"dopant": "Y", "codopant": "Tm", "share": 50}, "added_cations_1e14_per_cm2": {"Tm": 3.63, "Y": 3.63}, "method": "Learned potentials made this structure. NEP89 quenched the two films, and PET-MAD relaxed them, and then, with every mass set to 25 u, melted the middle of the stack at 5000 K, held it at 3200 K for 4.5 ps, cooled it to 1400 K in 9 ps and then to 100 K, and relaxed it. r²SCAN in our DFT code at 500 eV (PAW, Γ point, dipole correction) then relaxed it for up to 12 steps, towards 0.12 eV/Å. Atoms tagged 0 stayed where the potentials put them, and those tagged 2 moved as one body. The undoped stacks' and crystalline oxides' values were calculated beforehand in our DFT code, with the same PAW files. A threshold shift is the vacuum step of a blank, which is the same stack with a layer of HfO₂, less this stack's. The learned potential is poor for open 4f shells, so it melted Lu in place of Tm, and only the DFT relaxation tells the two apart. There Tm is trivalent, with its 4f electrons held in the core, so their levels are left out of the gap.", "check_against_measurements": "This method missed its check: for six elements, differences between mean shifts were 0.32 V off, where 0.25 was allowed and predicting no change gives 0.44. That supports a large change's direction, and not its size. The other quantities are unchecked. No measured shift was compared for Tm. Measured with Y alone, in other stacks: −0.14 V for 0.1 nm of its oxide, and −0.22 V for 0.7 nm (Zheng et al., IEEE Transactions on Electron Devices, 2022).", "limits": "There is no silicon channel, gate metal or fixed charge, and the layer was put at the interface by hand. The potentials have no explicit long-range electrostatics. PET-MAD's energies favour large dipoles more than r²SCAN's do, so it probably exaggerates differences between layers. The slab's free faces can set its gap. The melt's height is fixed by an assumed volume for each oxide, which the added thickness mostly repeats.", "note": "This is one small glass. Its step scatters from glass to glass by 0.6 to 1.2 V, depending on the layer, so only the mean of many is a prediction. A state's shares are as our DFT code divides it among the atoms, and another division would give other shares.", "caution": "Some of these results are doubtful; see the notes after them.", "zero_of_the_shifts": "The blank only adds HfO₂ to HfO₂, which should shift nothing, yet its vacuum step lies 0.26 ± 0.05 V from that of the stack with no layer, for an unknown cause. So the zero of these shifts is unsure by about that much, and those from the blank were mostly more negative than the measured ones.", "threshold_shift_of_all_cells_V": {"mean": -0.305, "standard_error": 0.077, "cells": 127, "mean_from_the_stack_with_no_layer": -0.043}, "r2SCAN": {"vacuum_step_hafnia_less_silica_eV": -0.647, "slab_gap_eV": 4.018, "highest_filled_state_shares": {"O": 0.96, "Si": 0.0, "Hf": 0.04, "Tm": 0.0, "Y": 0.0}, "lowest_empty_state_shares": {"O": 0.54, "Si": 0.05, "Hf": 0.28, "Tm": 0.08, "Y": 0.05}, "threshold_shift_V": -0.878, "largest_force_left_eV_per_angstrom": 0.056, "dopants": {"Tm": {"effective_coordination_number": 4.8, "oxygen_bond_angstrom": 2.206, "share_of_its_oxygens_on_Si": 0.74, "share_of_its_oxygens_on_Hf": 0.42}, "Y": {"effective_coordination_number": 4.98, "oxygen_bond_angstrom": 2.259, "share_of_its_oxygens_on_Si": 0.57, "share_of_its_oxygens_on_Hf": 0.57}}, "Si_O_Si_bridges": 37, "oxygens_on_one_Si": 23, "O_O_bonds": 0}, "structure_from_the_learned_potentials": {"cell_angstrom": [10.5, 10.5, 29.0], "elements": "O Si Si O O O Si O O O O Si O Si Si O Si Si O O O Si Si O O O O O O O O O Si O O O Si Si O O O Si O O O O Si O Si O Si O O O O Si O O Si Si O O Si Si O O Si O Si O O O Hf O O Hf O O Hf O O O Hf Hf Hf O O Hf O O Hf O O Hf O O O Hf O O O O O O Hf Hf O O O O O O O O O O O Hf Hf O O O O O O Hf Hf O O Hf O O Hf Hf Hf O O O O Hf O Hf Hf Hf O O O Tm Y Tm O O Tm O Y O Tm O O O Y Y O O", "tags": "11011110011110101111101110110111100101000000001100000110011111001001000012212211222112212211122211111112211121121222122111212212221122222111122111111111111111111111", "positions_angstrom": [[8.459, 9.846, 10.428], [1.97, 8.536, 9.285], [0.545, 3.571, 8.701], [1.942, 7.757, 14.018], [0.172, 4.365, 10.016], [6.566, 2.3, 11.611], [2.614, 1.131, 9.74], [4.433, 6.752, 5.114], [5.133, 9.379, 5.61], [2.737, 10.151, 15.258], [4.834, 5.449, 9.343], [10.058, 4.266, 11.489], [2.634, 2.659, 15.777], [8.955, 9.348, 6.75], [7.085, 9.487, 11.446], [5.259, 4.156, 5.17], [1.42, 1.881, 12.56], [5.141, 3.657, 17.498], [2.749, 2.578, 13.076], [4.219, 1.508, 9.671], [10.195, 5.635, 12.316], [8.358, 6.497, 8.004], [3.304, 3.465, 14.335], [0.136, 8.827, 15.853], [1.613, 2.273, 9.078], [4.256, 7.725, 7.551], [9.014, 6.563, 9.444], [10.163, 8.469, 13.249], [6.817, 6.023, 7.928], [5.805, 9.989, 10.498], [0.742, 0.706, 13.387], [10.097, 3.072, 15.727], [5.565, 0.607, 9.333], [9.848, 2.943, 7.726], [9.446, 10.3, 7.964], [4.704, 4.774, 16.397], [4.066, 5.213, 5.548], [0.377, 7.838, 14.569], [5.896, 3.523, 7.58], [5.955, 1.586, 5.654], [10.474, 4.151, 5.437], [6.244, 3.152, 6.034], [1.408, 8.662, 7.787], [2.59, 8.597, 5.547], [10.284, 9.016, 5.825], [8.441, 7.936, 7.324], [7.706, 2.81, 10.615], [2.693, 10.031, 9.362], [6.064, 0.06, 6.268], [7.864, 3.404, 5.848], [1.165, 8.214, 6.254], [2.559, 4.74, 5.1], [1.379, 4.453, 7.603], [9.101, 1.902, 10.114], [1.976, 0.994, 11.266], [1.242, 4.994, 6.052], [0.971, 6.608, 6.083], [2.74, 7.052, 9.328], [5.528, 8.67, 16.346], [8.627, 0.527, 9.3], [7.102, 1.252, 9.155], [7.155, 4.013, 9.656], [9.262, 3.897, 6.512], [3.867, 6.323, 8.341], [1.005, 8.542, 10.62], [5.434, 0.229, 7.768], [4.122, 8.143, 5.953], [0.394, 3.159, 12.379], [6.134, 4.733, 8.641], [9.126, 5.378, 7.154], [7.634, 10.082, 6.111], [3.843, 5.244, 7.147], [1.712, 9.643, 16.853], [5.597, 7.704, 22.083], [5.596, 10.427, 21.89], [6.693, 5.881, 16.347], [9.097, 7.703, 22.082], [7.349, 5.217, 23.844], [8.237, 2.777, 16.461], [4.621, 8.969, 17.665], [9.099, 10.427, 21.89], [0.346, 2.777, 23.894], [9.097, 3.924, 23.471], [7.675, 7.842, 18.621], [4.014, 1.035, 15.936], [3.846, 5.218, 23.845], [9.095, 2.453, 22.082], [1.083, 2.67, 17.175], [3.846, 8.026, 23.897], [7.346, 2.776, 23.9], [9.007, 3.313, 20.105], [0.108, 1.152, 20.241], [6.779, 3.995, 17.426], [9.098, 9.174, 23.473], [0.348, 8.026, 23.896], [0.348, 10.468, 23.847], [5.827, 6.602, 18.158], [9.087, 0.258, 18.812], [1.569, 6.62, 19.223], [8.197, 0.793, 17.02], [4.362, 4.675, 13.815], [2.191, 9.259, 18.974], [7.269, 4.088, 20.028], [0.346, 5.218, 23.845], [2.098, 3.924, 23.471], [3.28, 7.649, 18.709], [7.754, 1.476, 20.081], [2.818, 0.798, 17.583], [7.347, 10.466, 23.847], [10.404, 6.429, 15.212], [9.446, 2.744, 18.223], [9.099, 5.177, 21.887], [0.414, 0.56, 17.699], [2.098, 10.426, 21.89], [5.598, 5.178, 21.889], [5.598, 2.453, 22.084], [3.955, 6.413, 20.203], [5.598, 3.924, 23.472], [7.346, 6.589, 22.371], [7.127, 8.334, 16.536], [7.185, 9.714, 19.043], [7.601, 4.658, 15.014], [2.098, 2.452, 22.082], [8.437, 6.247, 17.437], [3.847, 2.777, 23.897], [3.847, 1.337, 22.373], [2.017, 0.734, 19.587], [7.348, 8.025, 23.899], [2.096, 5.178, 21.888], [2.097, 9.174, 23.472], [4.465, 4.075, 18.92], [5.194, 2.02, 17.426], [0.346, 6.588, 22.37], [5.598, 9.174, 23.473], [0.346, 1.338, 22.372], [2.097, 7.704, 22.08], [3.847, 10.468, 23.848], [1.224, 4.653, 17.571], [1.934, 2.714, 19.025], [1.961, 4.669, 19.629], [3.835, 1.142, 20.274], [7.346, 1.338, 22.373], [3.846, 6.589, 22.37], [5.822, 5.39, 19.813], [7.291, 7.911, 11.562], [2.025, 4.636, 14.528], [5.556, 10.1, 15.528], [3.3, 6.282, 15.048], [5.764, 0.778, 19.387], [1.478, 9.434, 12.564], [4.681, 2.367, 14.584], [2.376, 7.502, 16.876], [10.477, 4.578, 14.285], [7.29, 6.79, 20.274], [9.364, 7.546, 11.222], [5.159, 7.313, 15.493], [7.618, 10.382, 14.921], [7.49, 1.946, 14.79], [7.233, 10.15, 12.902], [0.148, 4.453, 20.13], [6.326, 3.347, 13.507], [0.122, 6.668, 17.518], [8.531, 3.809, 11.693], [9.53, 8.669, 18.592]]}, "structure_after_r2SCAN": {"cell_angstrom": [10.5, 10.5, 29.0], "elements": "O Si Si O O O Si O O O O Si O Si Si O Si Si O O O Si Si O O O O O O O O O Si O O O Si Si O O O Si O O O O Si O Si O Si O O O O Si O O Si Si O O Si Si O O Si O Si O O O Hf O O Hf O O Hf O O O Hf Hf Hf O O Hf O O Hf O O Hf O O O Hf O O O O O O Hf Hf O O O O O O O O O O O Hf Hf O O O O O O Hf Hf O O Hf O O Hf Hf Hf O O O O Hf O Hf Hf Hf O O O Tm Y Tm O O Tm O Y O Tm O O O Y Y O O", "tags": "11011110011110101111101110110111100101000000001100000110011111001001000012212211222112212211122211111112211121121222122111212212221122222111122111111111111111111111", "positions_angstrom": [[8.53, 9.856, 10.365], [1.999, 8.559, 9.267], [0.545, 3.571, 8.701], [2.326, 7.931, 13.807], [0.195, 4.404, 9.986], [6.67, 2.321, 11.531], [2.676, 1.182, 9.702], [4.433, 6.752, 5.114], [5.133, 9.379, 5.61], [3.363, 10.321, 15.022], [4.834, 5.445, 9.345], [10.137, 4.33, 11.478], [3.195, 2.794, 15.658], [8.955, 9.348, 6.75], [7.21, 9.572, 11.44], [5.259, 4.156, 5.17], [1.593, 2.018, 12.56], [5.796, 3.873, 17.272], [2.929, 2.746, 12.983], [4.28, 1.54, 9.635], [10.285, 5.724, 12.249], [8.358, 6.497, 8.004], [3.691, 3.599, 14.168], [0.744, 9.048, 15.755], [1.638, 2.287, 9.044], [4.256, 7.725, 7.551], [9.0, 6.611, 9.456], [10.434, 8.629, 13.25], [6.817, 6.023, 7.928], [5.886, 10.044, 10.517], [0.942, 0.821, 13.383], [10.654, 3.156, 15.508], [5.628, 0.633, 9.323], [9.848, 2.943, 7.726], [9.446, 10.3, 7.964], [5.377, 4.944, 16.13], [4.066, 5.213, 5.548], [0.82, 8.033, 14.491], [5.896, 3.523, 7.58], [5.955, 1.586, 5.654], [10.474, 4.151, 5.437], [6.244, 3.152, 6.034], [1.408, 8.662, 7.787], [2.59, 8.597, 5.547], [10.284, 9.016, 5.825], [8.441, 7.936, 7.324], [7.801, 2.844, 10.553], [2.725, 10.061, 9.368], [6.064, 0.06, 6.268], [7.864, 3.404, 5.848], [1.165, 8.214, 6.254], [2.559, 4.74, 5.1], [1.379, 4.453, 7.603], [9.163, 1.918, 10.064], [2.096, 1.111, 11.246], [1.242, 4.994, 6.052], [0.971, 6.608, 6.083], [2.752, 7.065, 9.327], [6.174, 8.791, 16.14], [8.669, 0.548, 9.261], [7.161, 1.249, 9.073], [7.23, 4.036, 9.598], [9.262, 3.897, 6.512], [3.867, 6.323, 8.341], [1.039, 8.594, 10.589], [5.434, 0.229, 7.768], [4.122, 8.143, 5.953], [0.529, 3.262, 12.349], [6.134, 4.733, 8.641], [9.126, 5.378, 7.154], [7.634, 10.082, 6.111], [3.843, 5.244, 7.147], [2.418, 9.798, 16.656], [6.351, 7.892, 21.868], [6.35, 10.615, 21.675], [7.412, 6.089, 16.15], [9.851, 7.891, 21.867], [8.103, 5.405, 23.629], [8.815, 2.925, 16.271], [5.296, 8.999, 17.485], [9.853, 10.615, 21.675], [1.1, 2.965, 23.679], [9.851, 4.112, 23.256], [8.345, 8.032, 18.416], [4.666, 1.179, 15.711], [4.6, 5.406, 23.63], [9.849, 2.641, 21.867], [1.615, 2.901, 16.993], [4.6, 8.214, 23.682], [8.1, 2.964, 23.685], [9.711, 3.457, 19.909], [0.842, 1.323, 20.006], [7.436, 4.222, 17.26], [9.852, 9.362, 23.258], [1.101, 8.214, 23.681], [1.102, 10.656, 23.632], [6.576, 6.744, 17.935], [9.819, 0.416, 18.613], [2.264, 6.73, 19.102], [8.899, 0.943, 16.813], [4.756, 4.789, 13.602], [2.835, 9.388, 18.811], [7.971, 4.238, 19.858], [1.1, 5.406, 23.63], [2.852, 4.112, 23.256], [3.927, 7.797, 18.544], [8.503, 1.634, 19.866], [3.696, 0.778, 17.428], [8.101, 10.654, 23.632], [10.905, 6.64, 15.16], [10.09, 2.931, 18.003], [9.853, 5.365, 21.672], [1.174, 0.765, 17.493], [2.852, 10.614, 21.675], [6.352, 5.366, 21.673], [6.352, 2.641, 21.869], [4.739, 6.645, 20.011], [6.352, 4.112, 23.256], [8.1, 6.777, 22.156], [7.79, 8.456, 16.29], [7.869, 9.908, 18.806], [8.364, 4.812, 14.856], [2.852, 2.64, 21.867], [9.132, 6.438, 17.275], [4.601, 2.965, 23.682], [4.601, 1.525, 22.158], [2.77, 0.898, 19.358], [8.102, 8.214, 23.683], [2.85, 5.366, 21.673], [2.851, 9.362, 23.257], [5.116, 4.302, 18.693], [5.893, 2.246, 17.152], [1.1, 6.776, 22.155], [6.352, 9.362, 23.258], [1.1, 1.526, 22.156], [2.85, 7.892, 21.865], [4.601, 10.656, 23.633], [1.797, 4.845, 17.433], [2.704, 2.842, 18.714], [2.689, 4.763, 19.432], [4.58, 1.327, 20.063], [8.1, 1.526, 22.158], [4.6, 6.777, 22.155], [6.554, 5.563, 19.6], [7.386, 7.999, 11.636], [2.467, 4.819, 14.461], [6.214, 10.259, 15.41], [3.859, 6.444, 14.822], [6.486, 1.0, 19.151], [1.735, 9.591, 12.438], [5.067, 2.466, 14.241], [3.0, 7.653, 16.685], [10.836, 4.805, 14.218], [8.017, 6.966, 20.057], [9.457, 7.624, 11.219], [5.784, 7.457, 15.267], [8.29, 10.532, 14.744], [7.951, 2.103, 14.651], [7.531, 10.325, 12.806], [0.937, 4.426, 20.026], [6.753, 3.5, 13.372], [0.793, 6.886, 17.421], [8.615, 3.847, 11.648], [10.221, 8.847, 18.431]]}, "notes_on_the_results": {"known_limit": "Where our DFT code holds a lanthanide's 4f shell in the core, it uses pslibrary's PAW files with an added f projector. That projector was set by agreement with VASP, so a repeat in VASP isn't wholly independent. "}, "run_times": ["melt and quench of 2 cells with the learned potential PET-MAD, 64 runs (164 atoms): 2,358 to 5,002 s each on 4 vCPUs (AMD EPYC, Intel Xeon).", "r²SCAN relaxation in our DFT code, 128 runs (164 atoms): 153 to 1,364 s each on 16 vCPUs (AMD EPYC, Intel Xeon).", "HSE06 single point in our DFT code, 4 runs (164 atoms): 832 to 1,126 s each on 16 vCPUs (AMD EPYC, Intel Xeon)."]}